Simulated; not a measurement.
{"formula": "HfFe2P2", "space_group": "P-3m1", "property": "plasma frequency and Fermi velocity", "method": {"name": "r²SCAN", "program": "The DFT code and BoltzTraP2 26.3.1", "known_error": "In our tests on 28 metals, its plasma frequencies missed the measured ones by 13% in the median and were mostly too high, most of all in the magnets Fe and FeSn, at 1.7 and 2.6 times the measured."}, "notes": ["BoltzTraP2 interpolated the bands from 403 irreducible k-points. The sums over the Fermi surface are at 300 K, without spin–orbit coupling, averaged over magnetic domains. The plasma frequency is Drude's, unscreened. All electrons are taken to have one mean free path λ, which isn't calculated. Correlations that make electrons heavier are left out.", "These are the figures of the magnetic order that is given, and can change much with that order.", "The remaining notes are on the crystal's structure and ground state.", "r²SCAN puts the magnetic metals Cr, Fe and Co too low in energy beside many of their compounds, so one that has been made can seem unstable, most of all where that element is among its competing phases.", "r²SCAN can give a metal moments that are too large, or that the real one lacks, and can choose the wrong order."], "caution": "The crystal's structure or ground state is in some doubt; see the notes after the results.", "values": {"plasma_frequency_eV": 2.73, "rms_fermi_velocity_1e5_m_per_s": 2.71, "resistivity_times_mean_free_path_1e-16_ohm_m2": 19.0, "lowest_plasma_frequency_eV": 2.72, "highest_plasma_frequency_eV": 2.74, "resistivity_times_mean_free_path_along_best_axis_1e-16_ohm_m2": 18.9, "resistivity_times_mean_free_path_along_worst_axis_1e-16_ohm_m2": 19.0}, "structure": {"cell": {"a": 3.748, "c": 5.943}, "sites": [["Hf", "1a", 0, 0, 0], ["Fe", "2d", "1/3", "2/3", 0.3519], ["P", "2d", "1/3", "2/3", 0.7348]], "relaxed_in": "r²SCAN", "starting_structure": "a calculated one from the Alexandria database"}, "ground_state": {"method": "r²SCAN", "program": "dft", "energy_above_hull_meV_per_atom": 58, "magnetic_order": "antiferromagnetic"}, "notes_on_the_results": {"notes": ["The plasma frequency is 2.72 eV in the ab plane and 2.74 along c, with a root mean square of 2.73. On their own k-mesh, these sums have 0.56 states per eV and atom at the Fermi level.", "The resistivity times λ is 19.0 × 10⁻¹⁶ Ω m² in the ab plane and 18.9 along c, with a harmonic mean of 19.0.", "The remaining notes are on the crystal's structure and ground state.", "In its magnetic order, a distortion strains the crystal by up to 0.5%, which is averaged out in the structure that is given."]}, "run_times": {"this_property": ["r²SCAN single point with band energies, 3 runs (10 atoms, 1,152 k-points, spin-polarised): from 41 s (bands at 146 k-points) to 62 s (bands at 320 k-points) on 16 vCPUs (AMD EPYC), summing to 2.7 min.", "BoltzTraP2, band interpolation and Boltzmann transport, 2 runs (10 atoms, 14 bands): 5 s (146 irreducible k-points) and 6 s (403 irreducible k-points) on 4 vCPUs (AMD EPYC).", "Together these used 44 vCPU-minutes."]}}